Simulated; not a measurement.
{"formula": "Sr3InO", "space_group": "C2/c", "property": "Bader charges", "method": {"name": "r²SCAN+rVV10, with Bader's analysis of the density", "program": "our DFT code", "known_error": "In our tests on over 100 crystals, our DFT code's and VASP's mean charges of an element differed by 0.01 e in the median, and by about 0.3 e at most, in perchlorates, where our DFT code's match a calculation with all the electrons."}, "notes": ["A Bader charge is not an oxidation state: in a salt it's usually smaller, and in an alloy it also counts how the atoms share the space.", "Our own script averages the atoms' charges, and gives any maximum of the density on a bond between two like atoms of a non-metal or metalloid to those atoms.", "Electrons between the atoms, as in an electride, count as an atom's unless the density has a maximum there."], "values": {"mean_charges_e": {"Sr": 1.29, "In": -2.3, "O": -1.55}, "mean_basin_volumes_Å3": {"Sr": 24.1, "In": 69.1, "O": 17.8}}, "structure": {"cell": {"a": 7.365, "b": 12.674, "c": 6.996, "beta": 102.85}, "sites": [["Sr", "4e", 0, 0.2375, 0.25], ["Sr", "8f", 0.2179, 0.0382, 0.0039], ["In", "4e", 0, 0.7325, 0.25], ["O", "4e", 0, 0.0496, 0.25]], "relaxed_in": "r²SCAN+rVV10", "starting_structure": "a calculated one from the Alexandria database"}, "ground_state": {"method": "r²SCAN+rVV10", "program": "our DFT code", "energy_above_hull_meV_per_atom": 114, "magnetic_order": "none"}, "notes_on_the_results": {"notes": ["The remaining notes are on the crystal's structure and ground state.", "The crystal lies 114 meV per atom above another structure of this formula, one from OQMD in space group Pm-3m."]}, "run_times": {"this_property": ["Our DFT code, r²SCAN+rVV10 single point with Bader charges (10 atoms, 288 k-points): 18 s on 16 vCPUs (AMD EPYC)."]}}